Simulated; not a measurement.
{"formula": "MgB2", "space_group": "P6/mmm", "property": "the elastic constants, and the bulk, shear and Young's moduli", "method": {"name": "small strains, starting from the crystal as relaxed in AM05", "program": "VASP 6.6.1", "run_in": "AM05", "as_run": ["VASP strained the relaxed crystal, in AM05."], "by_quantity": ["bulk modulus: AM05, Hill's mean"], "in_general": "The cell is strained slightly along each independent direction, its atoms are relaxed, and the elastic constants are read from the stresses, in the ground state's own method and magnetic order. The moduli are Hill's means for a dense polycrystal at 0 K. They say how a perfect crystal gives at first, and nothing of when it yields or breaks. Our DFT code, VASP or ABINIT gives the forces and stresses, and our own scripts fit the constants to them. Outside our DFT code they also relax the atoms, and they correct VASP's stress for its cutoff."}, "notes": ["VASP strained the relaxed crystal, in AM05."], "values": {"bulk_modulus_in_GPa": 152, "shear_modulus_in_GPa": 124, "Young's_modulus_in_GPa": 292}, "structure": {"cell": {"a": 3.064, "c": 3.493}, "sites": [["Mg", "1a", 0, 0, 0], ["B", "2d", "1/3", "2/3", 0.5]], "relaxed_in": "AM05", "starting_structure": "a measured one from the Crystallography Open Database"}, "notes_on_the_results": {"notes": ["Elastic constants in GPa (atoms relaxed under strains of about 2%, x along a and y in the plane of a and b): C₁₁ = 432, C₁₂ = 60.7, C₁₃ = 38.9, C₃₃ = 265, C₄₄ = 77.3.", "A polycrystal, by Hill's mean: bulk modulus 152 GPa, shear modulus 124 GPa, Young's modulus 292 GPa, Poisson's ratio 0.18."]}, "run_times": {"this_calculation": ["The learned potential PET-OMat, finite-difference Hessian to precondition DFT's relaxation, 4 runs (3 atoms): 1 to 11 s each on 4 vCPUs (AMD EPYC), summing to 23 s.", "VASP, AM05 relaxation in a fixed cell for the elastic constants, 4 runs (3 atoms, 12,096 k-points): from 17 s (1 step) to 5.0 min (3 steps) on 16 vCPUs, summing to 9.1 min.", "Together these used 2.5 vCPU-hours."]}}